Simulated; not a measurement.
{"formula": "GaAs", "space_group": "F-43m", "property": "the elastic constants, and the bulk, shear and Young's moduli, in HSE06+D3", "method": {"name": "small strains in HSE06, starting from the crystal as relaxed in HSE06+D3", "program": "dft", "run_in": "HSE06+D3", "as_run": ["The DFT code strained the relaxed crystal in HSE06+D3. Its stresses are corrected for a coarse k-mesh by runs of r²SCAN+rVV10."], "in_general": "The crystal is relaxed in HSE06, with D3 dispersion if its ground state is in HSE06+D3 or has layers, chains or molecules, and strained slightly along each independent direction, in its magnetic order. Each cell's atoms are relaxed on a coarse k-mesh, and r²SCAN's change of stress on a fine one corrects for that, except in magnetic, correlated or nearly gapless insulators. The moduli are Hill's means at 0 K. The DFT code relaxes the crystal and each strained cell's atoms, and gives the stresses. Our own scripts combine them and fit the constants."}, "notes": ["The DFT code strained the relaxed crystal in HSE06+D3. Its stresses are corrected for a coarse k-mesh by runs of r²SCAN+rVV10."], "values": {"bulk_modulus_in_HSE06+D3_in_GPa": 80, "shear_modulus_in_HSE06+D3_in_GPa": 50, "Young's_modulus_in_HSE06+D3_in_GPa": 124}, "structure": {"cell": {"a": 5.611}, "sites": [["Ga", "4a", 0, 0, 0], ["As", "4c", 0.25, 0.25, 0.25]], "relaxed_in": "HSE06+D3", "starting_structure": "a measured one from the Crystallography Open Database"}, "notes_on_the_results": {"notes": ["Elastic constants in GPa (atoms relaxed under strains of about 1%): C₁₁ = 125, C₁₂ = 57.0, C₄₄ = 64.2.", "A polycrystal, by Hill's mean: bulk modulus 79.7 GPa, shear modulus 49.8 GPa, Young's modulus 124 GPa, Poisson's ratio 0.24.", "Held at the hybrid's lattice and not its own, and with its atoms relaxed, r²SCAN+rVV10 gives a bulk modulus of 81.6 GPa and a shear modulus of 48.7 GPa."]}, "run_times": {"this_calculation": ["r²SCAN+rVV10 relaxation in a fixed cell for the elastic constants, 3 runs (2 atoms, 432 k-points): from 5 s (1 step) to 16 s (3 steps) on 4 vCPUs (Intel Xeon), summing to 32 s.", "HSE06+D3 relaxation in a fixed cell for the elastic constants, 2 runs (2 atoms, 5×5×5 k-mesh, 1 step): 24 to 25 s each on 16 vCPUs (Intel Xeon).", "r²SCAN+rVV10 single point for the elastic constants, 4 runs (2 atoms): from 3 s to 12 s (both of those: 432 k-points) on 4 vCPUs (Intel Xeon), summing to 35 s.", "Together these used 18 vCPU-minutes."]}}